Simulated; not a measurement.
{"formula": "Mg2ZrRh", "space_group": "P4mm", "property": "plasma frequency and Fermi velocity", "method": {"name": "r²SCAN", "program": "The DFT code and BoltzTraP2 26.3.1", "known_error": "In our tests on 28 metals, its plasma frequencies missed the measured ones by 13% in the median and were mostly too high, most of all in the magnets Fe and FeSn, at 1.7 and 2.6 times the measured."}, "notes": ["BoltzTraP2 interpolated the bands from 252 irreducible k-points. The sums over the Fermi surface are at 300 K, without spin–orbit coupling. The plasma frequency is Drude's, unscreened. All electrons are taken to have one mean free path λ, which isn't calculated. Correlations that make electrons heavier are left out."], "values": {"plasma_frequency_eV": 3.61, "rms_fermi_velocity_1e5_m_per_s": 4.0, "resistivity_times_mean_free_path_1e-16_ohm_m2": 16.0, "lowest_plasma_frequency_eV": 3.06, "highest_plasma_frequency_eV": 3.86, "resistivity_times_mean_free_path_along_best_axis_1e-16_ohm_m2": 13.7, "resistivity_times_mean_free_path_along_worst_axis_1e-16_ohm_m2": 24.1}, "structure": {"cell": {"a": 3.252, "c": 7.391}, "sites": [["Mg", "1a", 0, 0, 0], ["Mg", "1b", 0.5, 0.5, 0.2795], ["Zr", "1a", 0, 0, 0.5825], ["Rh", "1b", 0.5, 0.5, 0.7794]], "relaxed_in": "r²SCAN", "starting_structure": "a calculated one from the Alexandria database"}, "ground_state": {"method": "r²SCAN", "program": "dft", "energy_above_hull_meV_per_atom": 57, "magnetic_order": "none"}, "notes_on_the_results": {"notes": ["The plasma frequency is 3.86 eV in the ab plane and 3.06 along c, with a root mean square of 3.61. On their own k-mesh, these sums have 0.61 states per eV and atom at the Fermi level.", "The resistivity times λ is 13.7 × 10⁻¹⁶ Ω m² in the ab plane and 24.1 along c, with a harmonic mean of 16.0."]}, "run_times": {"this_property": ["r²SCAN single point with band energies, 3 runs (4 atoms, 576 k-points): from 11 s (bands at 105 k-points) to 18 s (bands at 320 k-points) on 4 vCPUs (AMD EPYC), summing to 45 s.", "BoltzTraP2, band interpolation and Boltzmann transport, 2 runs (4 atoms, 3 bands): 5 s (105 irreducible k-points) and 6 s (252 irreducible k-points) on 4 vCPUs (AMD EPYC).", "Together these used 3.7 vCPU-minutes."]}}